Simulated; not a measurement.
{"formula": "CsTl2Sn2Cl7", "space_group": "Imm2", "property": "relaxed structure and formation energy", "method": {"name": "r²SCAN+rVV10", "program": "our DFT code"}, "notes": ["A learned potential took the relaxation's first steps, and DFT finished it. No distortion of lower symmetry was looked for, except any that an order of spins or orbitals brings, so the crystal may be unstable against one.", "The values with spin–orbit coupling rest on a further run, with no atom moved. All the others leave it out. In our tests on six compounds, our DFT code and VASP differed by 0.01 eV per atom on average in the coupling's effect on the formation energy.", "The hull is built from a list of measured and predicted phases of these elements, in the same method. Most of those were relaxed by a learned potential and then loosely by DFT, which in a few left the potential's cell as it was.", "Without spin–orbit coupling, which lowers free atoms of Tl, Pb, Bi and Po, the cohesive energy is too high.", "A label such as Cl1 counts that element's sites, in the structure's order.", "The formation energy is relative to bcc Cs, hcp Tl, grey Sn and Cl₂ molecules.", "Our list of phases has no other structure of this formula, so none was compared.", "Without spin–orbit coupling, the gap in r²SCAN+rVV10 of a halide of Tl or Pb is typically about 10% too narrow.", "With spin–orbit coupling a gap in r²SCAN+rVV10 is usually too narrow, so it needn't be nearer the real one than the gap without."], "structure": {"cell": {"a": 5.564, "b": 23.523, "c": 6.188}, "sites": [["Cs", "2a", 0, 0, 0], ["Tl", "4d", 0, 0.2848, 0.4106], ["Sn", "4d", 0, 0.388, 0.009], ["Cl", "2b", 0, 0.5, 0.1032], ["Cl", "4d", 0, 0.1104, 0.5028], ["Cl", "4d", 0, 0.2677, 0.8877], ["Cl", "4d", 0, 0.4108, 0.6123]], "relaxed_in": "r²SCAN+rVV10", "before_relaxation": {"source": "a calculated one from the Alexandria database", "space_group": "Imm2", "cell": {"a": 5.602, "b": 24.843, "c": 6.357}, "sites": [["Cs", "2a", 0, 0, 0], ["Tl", "4d", 0, 0.2849, 0.4513], ["Sn", "4d", 0, 0.3918, 0.0208], ["Cl", "2b", 0, 0.5, 0.1105], ["Cl", "4d", 0, 0.1052, 0.5374], ["Cl", "4d", 0, 0.2725, 0.9318], ["Cl", "4d", 0, 0.4094, 0.625]]}}, "values": {"formation_energy_eV_per_atom": -1.375, "energy_above_hull_meV_per_atom": 62, "cohesive_energy_eV_per_atom": 3.18, "band_gap_eV": 2.4, "gap_is_direct": true, "least_direct_gap_eV": 2.4, "density_g_per_cm3": 4.21, "volume_Å3_per_atom": 33.75, "magnetic_order": "none", "formation_energy_with_spin_orbit_eV_per_atom": -1.342, "band_gap_with_spin_orbit_eV": 2.23, "least_direct_gap_with_spin_orbit_eV": 2.25, "dimensions_of_bonding": 3, "is_polar": true, "nearest_neighbours_Å": {"Sn–Cl": 2.51, "Tl–Cl": 2.98, "Cs–Cl": 3.55}, "neighbours": {"Cs": "10 Cl at 3.55 to 4.05 Å [2 more Cl at 4.66 Å]", "Tl": "5 Cl at 2.98 to 3.26 Å and 1 Sn at 3.47 Å", "Sn": "5 Cl at 2.51 to 2.93 Å and 1 Tl at 3.47 Å [SnCl₅ square pyramid]", "Cl1 and Cl2": "2 Sn at 2.70 to 2.78 Å (155 to 178° apart) and 2 Cs at 3.71 to 4.05 Å", "Cl3": "1 Sn at 2.93 Å and 4 Tl (1 at 2.98, 2 at 3.05 and 1 at 3.26 Å)", "Cl4": "1 Sn at 2.51 Å, 1 Tl at 3.22 Å and 2 Cs at 3.55 Å"}, "lowest_mixture_of_other_formulas": [{"formula": "Tl3SnCl5", "space_group": "P4_1", "share_of_atoms": 0.5, "formation_energy_eV_per_atom": -1.229, "structure_is_by_analogy": true}, {"formula": "CsSnCl3", "space_group": "P2_1/c", "share_of_atoms": 0.278, "formation_energy_eV_per_atom": -1.724, "structure_is_from": "the Materials Project"}, {"formula": "CsSn2Cl5", "space_group": "I4/mcm", "share_of_atoms": 0.222, "formation_energy_eV_per_atom": -1.546, "structure_is_from": "the Materials Project"}], "energy_above_that_mixture_meV_per_atom": 62}, "notes_on_the_results": {"notes": ["Through its 5 Cl, Tl shares edges with 4 Tl and 1 Sn, and corners with 4 Tl (Tl–Cl–Tl 132 to 165°) and 3 Sn. Through its 5 Cl, Sn shares an edge with 1 Tl, and corners with 3 Tl and 3 Sn (Sn–Cl–Sn 155 to 178°). That count leaves out Cs.", "No moments survive from a start with parallel spins.", "The band gap is direct, at the zone-boundary point k = (0.5, 0.5, 0.5). The valence bands are as high at the zone-boundary point k = (0.5, 0, 0.5), to within 0.01 eV. Here k is in the reciprocal axes of the conventional cell."], "on_the_method": {"known_error": "On compounds with a large volume per atom in our tests, it missed measured formation enthalpies by 0.06 eV per atom and volumes by 1.7% on average. Its competing phases and elements may have used any of our builds. Put on one zero, their energies agreed within 0.13 meV per atom in nine of ten, but about one magnetic run in fifty ended in another state."}}, "run_times": {"relaxation_and_ground_state": ["The learned potential PET-MAD, first guess at the structure, which DFT may not use (12 atoms): 13 s on 4 vCPUs (AMD EPYC).", "Our DFT code, r²SCAN+rVV10 single point, 2 runs (12 atoms): 18 s (24 k-points) and 33 s (25 k-points, spin-polarised) on 4 vCPUs (Intel Xeon).", "Our DFT code, r²SCAN+rVV10 relaxation (12 atoms, 25 k-points, 10 steps): 59 s on 4 vCPUs (Intel Xeon).", "Our DFT code, r²SCAN+rVV10 relaxation (12 atoms, 100 k-points, 2 steps): 18 s on 16 vCPUs (Intel Xeon).", "Our DFT code, r²SCAN+rVV10 single point with band energies, 2 runs (12 atoms, 25 k-points): 8 s (bands at 27 k-points) and 14 s (bands at 49 k-points) on 16 vCPUs (Intel Xeon).", "Our DFT code, r²SCAN+rVV10 single point with band energies (12 atoms, 25 k-points, bands at 15 k-points): 29 s on 4 vCPUs (Intel Xeon).", "Our DFT code, r²SCAN+rVV10+SOC single point with band energies, 2 runs (12 atoms, 24 k-points): 22 s (bands at 11 k-points) and 23 s (with a search for the band edges over many further k-points) on 16 vCPUs (Intel Xeon).", "Together these used 33 vCPU-minutes."]}}